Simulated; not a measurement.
{"formula": "Na5Ce3Se8", "space_group": "R-3m", "property": "Bader charges", "method": {"name": "r²SCAN+rVV10, with Bader's analysis of the density", "program": "our DFT code", "known_error": "In our tests on over 100 crystals, our DFT code's and VASP's mean charges of an element differed by 0.01 e in the median, and by about 0.3 e at most, in perchlorates, where our DFT code's match a calculation with all the electrons."}, "notes": ["A Bader charge is not an oxidation state: in a salt it's usually smaller, and in an alloy it also counts how the atoms share the space.", "Our own script averages the atoms' charges, and gives any maximum of the density on a bond between two like atoms of a non-metal or metalloid to those atoms.", "Electrons between the atoms, as in an electride, count as an atom's unless the density has a maximum there.", "The remaining notes are on the crystal's structure and ground state.", "r²SCAN leaves the 4f electron of trivalent Ce at the Fermi level, which can make an insulator a metal. A partly filled 4f shell has several states in r²SCAN, and a calculation can end in one that is up to 0.1 eV per atom above the lowest.", "r²SCAN+rVV10 can give a metal moments that are too large, or that the real one lacks, and can choose the wrong order."], "caution": "The crystal's structure or ground state is in some doubt; see the notes after the results.", "structure": {"cell": {"a": 8.441, "c": 20.347}, "sites": [["Na", "3a", 0, 0, 0], ["Na", "3b", 0, 0, 0.5], ["Na", "9d", 0.5, 0, 0.5], ["Ce", "9e", 0.5, 0, 0], ["Se", "6c", 0, 0, 0.2533], ["Se", "18h", 0.1609, 0.8391, 0.589]], "relaxed_in": "r²SCAN+rVV10", "starting_structure": "a calculated one from the Alexandria database"}, "values": {"mean_charges_e": {"Na": 0.86, "Ce": 1.86, "Se": -1.23}, "mean_basin_volumes_Å3": {"Na": 9.6, "Ce": 19.9, "Se": 38.8}}, "ground_state": {"method": "r²SCAN+rVV10", "program": "our DFT code", "energy_above_hull_meV_per_atom": 15, "magnetic_order": "ferromagnetic", "kind_of_order_is_decided_in_this_method": false}, "notes_on_the_results": {"notes": ["The remaining notes are on the crystal's structure and ground state.", "The magnetic order is undecided, since the lowest states are too close to rank with confidence."]}, "run_times": {"this_property": ["Our DFT code, r²SCAN+rVV10 single point with Bader charges (16 atoms, 6×6×6 k-mesh, spin-polarised): 2.5 min on 16 vCPUs (Intel Xeon)."]}}